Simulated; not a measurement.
{"formula": "TiV2AuN", "space_group": "P4/mmm", "property": "Bader charges", "method": {"name": "r²SCAN, with Bader's analysis of the density", "program": "our DFT code", "known_error": "In our tests on over 100 crystals, our DFT code's and VASP's mean charges of an element differed by 0.01 e in the median, and by about 0.3 e at most, in perchlorates, where our DFT code's match a calculation with all the electrons."}, "notes": ["A Bader charge is not an oxidation state: in a salt it's usually smaller, and in an alloy it also counts how the atoms share the space.", "Our own script averages the atoms' charges, and gives any maximum of the density on a bond between two like atoms of a non-metal or metalloid to those atoms.", "Electrons between the atoms, as in an electride, count as an atom's unless the density has a maximum there.", "The values leave out spin–orbit coupling.", "The remaining notes are on the crystal's structure and ground state.", "r²SCAN can give a metal moments that are too large, or that the real one lacks, and can choose the wrong order."], "caution": "The crystal's structure or ground state is in some doubt; see the notes after the results.", "structure": {"cell": {"a": 3.996, "c": 4.12}, "sites": [["Ti", "1a", 0, 0, 0], ["V", "2e", 0, 0.5, 0.5], ["Au", "1c", 0.5, 0.5, 0], ["N", "1b", 0, 0, 0.5]], "relaxed_in": "r²SCAN", "starting_structure": "a calculated one from the Alexandria database"}, "values": {"mean_charges_e": {"Ti": 1.56, "V": 1.16, "Au": -1.98, "N": -1.91}, "mean_basin_volumes_Å3": {"Ti": 9.4, "V": 10.4, "Au": 25.3, "N": 10.3}}, "ground_state": {"method": "r²SCAN", "program": "our DFT code", "energy_above_hull_meV_per_atom": 0, "magnetic_order": "antiferromagnetic"}, "notes_on_the_results": {"notes": ["The remaining notes are on the crystal's structure and ground state.", "In its magnetic order, a distortion strains the crystal by up to 0.8%, which is averaged out in the structure that is given."]}, "run_times": {"this_property": ["Our DFT code, r²SCAN single point with Bader charges (10 atoms, 686 k-points, spin-polarised): 41 s on 16 vCPUs (AMD EPYC)."]}}